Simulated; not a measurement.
{"formula": "K2SCl4", "space_group": "I4/mmm", "property": "orbital make-up of the electronic states", "method": {"name": "r²SCAN+rVV10, with Löwdin's projections of the states", "program": "our DFT code", "known_error": "In our tests on 61 crystals, our DFT code and VASP agreed within 0.05 eV on a centre and 1 point on a share nine times in ten, but another choice of orbitals often changes a share by 10 to 60% of itself, and typically moves a centre by 0.1 eV, or by 0.3 for an early metal's d and 0.7 for a metal's p."}, "notes": ["Our DFT code projects the states on free atoms' orbitals, made orthogonal by Löwdin's method, and our own script averages over energy, so counts and shares are approximate.", "A shell's centre is the mean energy of the middle 80% of its filled states, over all its element's atoms, and its marks are the means around their 10% and 90% points. Its count includes its share of the bonds, so a formally empty shell has one too.", "Energies are from the valence-band top, and states are counted down to −17 eV. A shell may have gaps between its marks, so its centre is a mean and needn't be a level. Weight in a distant band can pull a mark far out, and the centre too.", "The shares of the highest filled and the lowest empty state are means over any states that are degenerate with them. Those within 0.3 eV can differ, since a flatter band nearby can outweigh that state.", "The rest of the states lies in shells that aren't named, such as most elements' outer s, or in no orbital, as between the atoms. Most metals' empty p shells aren't projected on, so their neighbours' counts and shares take in part of that weight.", "The remaining notes are on the crystal's structure and ground state.", "The gap of a halide in r²SCAN+rVV10 is typically 25 to 35% too narrow, by our tests."], "structure": {"cell": {"a": 6.959, "c": 8.132}, "sites": [["K", "4d", 0, 0.5, 0.25], ["S", "2a", 0, 0, 0], ["Cl", "8h", 0.2401, 0.2401, 0]], "relaxed_in": "r²SCAN+rVV10", "starting_structure": "a calculated one from the Alexandria database"}, "values": {"filled_shells": {"K 3p": {"electrons_per_atom": 6.0, "centre_eV": -12.28, "lower_mark_eV": -12.4, "upper_mark_eV": -12.2}, "S 3p": {"electrons_per_atom": 3.8, "centre_eV": null, "lower_mark_eV": null, "upper_mark_eV": -0.1}, "Cl 3p": {"electrons_per_atom": 5.5, "centre_eV": -2.36, "lower_mark_eV": -4.5, "upper_mark_eV": -1.2}}, "shares_within_0.3_eV_of_the_valence_band_top_percent": {"S 3p": 64, "Cl 3p": 34, "the rest": 1}, "shares_within_0.3_eV_of_the_conduction_band_bottom_percent": {"S 3p": 51, "Cl 3p": 38, "the rest": 11}, "shares_of_the_highest_filled_state_percent": {"S 3p": 63, "Cl 3p": 36, "the rest": 1}, "shares_of_the_lowest_empty_state_percent": {"S 3p": 51, "Cl 3p": 35, "the rest": 13}}, "ground_state": {"method": "r²SCAN+rVV10", "program": "our DFT code", "energy_above_hull_meV_per_atom": 61, "magnetic_order": "none"}, "notes_on_the_results": {"notes": ["Part of S 3p lies far down, among the s bands, which pull its lower mark down to −8.2 eV, and can pull its centre too, which comes out at −3.07 eV, so neither is given as a value.", "The highest energy at which K 3p holds most of the states is −12.16 eV, and the next band begins 0.55 eV above that."]}, "run_times": {"this_property": ["Our DFT code, r²SCAN+rVV10 single point with density of states (7 atoms, 5×5×5 k-mesh, 11×11×11 k-mesh for the density of states): 15 s on 16 vCPUs (Intel Xeon)."]}}